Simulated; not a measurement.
{"formula": "La2YSn", "space_group": "P4/mmm", "property": "orbital make-up of the electronic states", "method": {"name": "r²SCAN, with Löwdin's projections of the states", "program": "our DFT code", "known_error": "In our tests on 61 crystals, our DFT code and VASP agreed within 0.05 eV on a centre and 1 point on a share nine times in ten, but another choice of orbitals often changes a share by 10 to 60% of itself, and typically moves a centre by 0.1 eV, or by 0.3 for an early metal's d and 0.7 for a metal's p."}, "notes": ["Our DFT code projects the states on free atoms' orbitals, made orthogonal by Löwdin's method, and our own script averages over energy, so counts and shares are approximate.", "A shell's centre is the mean energy of the middle 80% of its filled states, over all its element's atoms, and its marks are the means around their 10% and 90% points. Its count includes its share of the bonds, so a formally empty shell has one too.", "Energies are from the Fermi level, and states are counted down to −12 eV, or −17 for La 5d, Y 4d, Sn 5s and Sn 5p. A shell may have gaps between its marks, so its centre is a mean and needn't be a level. Weight in a distant band can pull a mark far out, and the centre too.", "Densities of states are of both spins, and are converged to about 5%, except beside narrow peaks and in dips. Those at the Fermi level are averaged over about 0.1 eV, so beside a steep edge they take in its tail.", "The rest of the states lies in shells that aren't named, such as most elements' outer s, or in no orbital, as between the atoms. Most metals' empty p shells aren't projected on, so their neighbours' counts and shares take in part of that weight.", "The d shells of La and Y are wide enough to take in part of the neighbours' states, so their weight in the filled states and at the Fermi level can be too high.", "The f shell of La is empty in the free atom, so its count is mixed in from other states, and its weight in the filled states and at the Fermi level depends much on the projection.", "These states are calculated without spin–orbit coupling, which would split Sn 5p."], "structure": {"cell": {"a": 4.856, "c": 5.203}, "sites": [["La", "2e", 0, 0.5, 0.5], ["Y", "1a", 0, 0, 0], ["Sn", "1c", 0.5, 0.5, 0]], "relaxed_in": "r²SCAN", "starting_structure": "a calculated one from the Alexandria database"}, "values": {"filled_shells": {"La 5d": {"electrons_per_atom": 2.4, "centre_eV": -1.32, "lower_mark_eV": -3.8, "upper_mark_eV": -0.2}, "La 4f": {"electrons_per_atom": 0.1, "centre_eV": -0.88, "lower_mark_eV": -2.3, "upper_mark_eV": -0.1}, "Y 4d": {"electrons_per_atom": 1.9, "centre_eV": -1.24, "lower_mark_eV": -4.1, "upper_mark_eV": -0.2}, "Sn 5s": {"electrons_per_atom": 1.3, "centre_eV": -7.28, "lower_mark_eV": -7.6, "upper_mark_eV": -6.7}, "Sn 5p": {"electrons_per_atom": 3.0, "centre_eV": -2.05, "lower_mark_eV": -3.0, "upper_mark_eV": -1.1}}, "states_at_the_fermi_level_per_eV_per_atom": 1.03, "mean_states_per_eV_per_atom_in_ranges_from_the_fermi_level": {"−1.5 to 0 eV": 0.84, "−0.3 to 0 eV": 1.08, "0 to 0.3 eV": 1.34, "0 to 1.5 eV": 1.22}, "shares_at_the_fermi_level_percent": {"La 5d": 52, "Y 4d": 25, "Sn 5p": 8, "La 4f": 7, "the rest": 8}, "states_at_the_fermi_level_per_eV_per_atom_of_its_element": {"La 5d": 1.08, "La 4f": 0.14, "Y 4d": 1.03, "Sn 5s": 0.015, "Sn 5p": 0.32}}, "ground_state": {"method": "r²SCAN", "program": "our DFT code", "energy_above_hull_meV_per_atom": 68, "magnetic_order": "none"}, "notes_on_the_results": {"notes": ["Within 1.5 eV of the Fermi level the density of states, per eV and atom and averaged over about 0.1 eV, is highest (1.50) at +1.25 eV. Within 1.5 eV of the Fermi level it is lowest (0.45) at −0.80 eV."]}, "run_times": {"this_property": ["Our DFT code, r²SCAN single point with density of states (4 atoms, 448 k-points, 2,548-point k-mesh for the density of states): 26 s on 4 vCPUs (AMD EPYC)."]}}